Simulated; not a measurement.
{"formula": "La6RuPdPt2", "space_group": "R3", "property": "relaxed structure and formation energy", "method": {"name": "r²SCAN", "program": "our DFT code", "known_error": "On alloys and other crystals with few anions or none in our tests, it missed measured formation enthalpies by 0.05 eV per atom and volumes by 1.5% on average. Its competing phases and elements may have used any of our builds. Put on one zero, their energies agreed within 0.13 meV per atom in nine of ten, but about one magnetic run in fifty ended in another state."}, "notes": ["A learned potential took the relaxation's first steps, and DFT finished it. No distortion of lower symmetry was looked for, except any that an order of spins or orbitals brings, so the crystal may be unstable against one.", "The values with spin–orbit coupling rest on a further run, with no atom moved. All the others leave it out. In our tests on six compounds, our DFT code and VASP differed by 0.01 eV per atom on average in the coupling's effect on the formation energy.", "The hull is built from a list of measured and predicted phases of these elements, in the same method. Most of those were relaxed by a learned potential and then loosely by DFT, which in a few left the potential's cell as it was.", "In our tests the cohesive energies of 22 transition metals missed by 0.4 eV per atom on average, and a compound carries its elements' errors in proportion.", "The states at the Fermi level are averaged over about 0.1 eV.", "A label such as La1 counts that element's sites, in the structure's order.", "Our list of phases has no other structure of this formula, so none was compared."], "structure": {"cell": {"a": 7.252, "c": 20.222}, "sites": [["La", "9b", 0.0008, 0.667, 0], ["La", "9b", 0.0062, 0.3557, 0.506], ["Ru", "3a", 0, 0, 0.9238], ["Pd", "3a", 0, 0, 0.4282], ["Pt", "3a", 0, 0, 0.0833], ["Pt", "3a", 0, 0, 0.5802]], "relaxed_in": "r²SCAN", "before_relaxation": {"source": "a calculated one from the Alexandria database", "space_group": "R3", "cell": {"a": 7.264, "c": 20.233}, "sites": [["La", "9b", 0.0003, 0.6656, 0], ["La", "9b", 0.006, 0.356, 0.5058], ["Ru", "3a", 0, 0, 0.9238], ["Pd", "3a", 0, 0, 0.4273], ["Pt", "3a", 0, 0, 0.0833], ["Pt", "3a", 0, 0, 0.5802]]}}, "values": {"formation_energy_eV_per_atom": -0.733, "energy_above_hull_meV_per_atom": 66, "cohesive_energy_eV_per_atom": 5.27, "band_gap_eV": 0.0, "states_at_fermi_level_per_eV_per_atom": 0.78, "unenhanced_sommerfeld_coefficient_mJ_per_K2_per_mol_of_atoms": 1.84, "density_g_per_cm3": 7.74, "volume_Å3_per_atom": 30.7, "magnetic_order": "none", "formation_energy_with_spin_orbit_eV_per_atom": -0.716, "band_gap_with_spin_orbit_eV": 0.0, "states_at_fermi_level_with_spin_orbit_per_eV_per_atom": 0.79, "dimensions_of_bonding": 3, "is_polar": true, "nearest_neighbours_Å": {"La–Ru": 2.87, "La–Pt": 2.95, "La–Pd": 3.0}, "neighbours": {"La1": "1 Ru at 2.87 Å, 2 Pt at 2.95 and 2.99 Å, 1 Pd at 3.08 Å and 10 La at 3.97 to 4.19 Å", "La2": "1 Ru at 2.88 Å, 2 Pt at 2.97 and 2.99 Å, 1 Pd at 3.00 Å and 9 La at 3.97 to 4.27 Å", "Ru": "6 La (3 at 2.87 and 3 at 2.88 Å) and 1 Pt at 3.23 Å", "Pd": "6 La (3 at 3.00 and 3 at 3.08 Å) and 1 Pt at 3.07 Å", "Pt1": "6 La (3 at 2.95 and 3 at 2.99 Å) and 1 Ru at 3.23 Å", "Pt2": "6 La (3 at 2.97 and 3 at 2.99 Å) and 1 Pd at 3.07 Å"}, "lowest_mixture_of_other_formulas": [{"formula": "La5RuPt2", "space_group": "Pnma", "share_of_atoms": 0.8, "formation_energy_eV_per_atom": -0.788, "structure_is_by_analogy": true}, {"formula": "LaPd", "space_group": "Cmcm", "share_of_atoms": 0.2, "formation_energy_eV_per_atom": -0.844, "structure_is_from": "the Materials Project"}], "energy_above_that_mixture_meV_per_atom": 66}, "notes_on_the_results": {"notes": ["The formation energy is relative to double hcp La, hcp Ru, fcc Pd (ferromagnetic in r²SCAN, unlike the real metal; the moments lower that metal by about 10 meV per Pd atom) and fcc Pt.", "No lower state came from starting with parallel or opposed spins."]}, "run_times": {"relaxation_and_ground_state": ["The learned potential PET-MAD, first guess at the structure, which DFT may not use (10 atoms): 20 s on 4 vCPUs (AMD EPYC).", "Our DFT code, r²SCAN single point, 6 runs (10 atoms): from 16 s (100 k-points, light settings) to 46 s (50 k-points, spin-polarised) on 4 vCPUs (AMD EPYC), summing to 3.4 min.", "Our DFT code, r²SCAN single point, 5 runs: from 12 s (10 atoms, 7×7×7 k-mesh) to 27 s (20 atoms, 50 k-points, spin-polarised, light settings) on 16 vCPUs (AMD EPYC), summing to 1.8 min.", "Our DFT code, r²SCAN relaxation (10 atoms, 5×5×5 k-mesh, 6 steps): 13 s on 16 vCPUs (AMD EPYC).", "Our DFT code, r²SCAN single point with band energies (10 atoms, 196 k-points, bands at 145 k-points): 31 s on 16 vCPUs (AMD EPYC).", "Our DFT code, r²SCAN single point with density of states (10 atoms, 4×4×4 k-mesh, 8×8×8 k-mesh for the density of states): 16 s on 16 vCPUs (AMD EPYC).", "Our DFT code, r²SCAN+SOC single point with density of states (10 atoms, 4×4×4 k-mesh, 8×8×8 k-mesh for the density of states): 70 s on 16 vCPUs (AMD EPYC).", "Together these used 79 vCPU-minutes."]}}